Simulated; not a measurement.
{"formula": "MnRhPdZn", "space_group": "F-43m", "property": "orbital make-up of the electronic states", "method": {"name": "r²SCAN, with Löwdin's projections of the states", "program": "our DFT code", "known_error": "In our tests on 61 crystals, our DFT code and VASP agreed within 0.05 eV on a centre and 1 point on a share nine times in ten, but another choice of orbitals often changes a share by 10 to 60% of itself, and typically moves a centre by 0.1 eV, or by 0.3 for an early metal's d and 0.7 for a metal's p."}, "notes": ["Our DFT code projects the states on free atoms' orbitals, made orthogonal by Löwdin's method, and our own script averages over energy, so counts and shares are approximate.", "A shell's centre is the mean energy of the middle 80% of its filled states, over all its element's atoms, and its marks are the means around their 10% and 90% points. Its count includes its share of the bonds, so a formally empty shell has one too.", "In our tests against measurement (in arXiv:1505.05245 and arXiv:2007.11150), r²SCAN put the d states of Zn and Cd 1.6 to 3.2 eV too high.", "Energies are from the Fermi level, and states are counted down to −12 eV, or −17 for Zn 3d. A shell may have gaps between its marks, so its centre is a mean and needn't be a level. Weight in a distant band can pull a mark far out, and the centre too.", "Densities of states are of both spins, and are converged to about 5%, except beside narrow peaks and in dips. Those at the Fermi level are averaged over about 0.1 eV, so beside a steep edge they take in its tail.", "The rest of the states lies in shells that aren't named, such as most elements' outer s, or in no orbital, as between the atoms. Most metals' empty p shells aren't projected on, so their neighbours' counts and shares take in part of that weight.", "The remaining notes are on the crystal's structure and ground state.", "r²SCAN can give a metal moments that are too large, or that the real one lacks, and can choose the wrong order."], "caution": "The crystal's structure or ground state is in some doubt; see the notes after the results.", "values": {"filled_shells": {"Mn 3d": {"electrons_per_atom": 5.5, "centre_eV": -2.96, "lower_mark_eV": -4.6, "upper_mark_eV": -1.1}, "Rh 4d": {"electrons_per_atom": 8.7, "centre_eV": -2.21, "lower_mark_eV": -4.6, "upper_mark_eV": -0.8}, "Pd 4d": {"electrons_per_atom": 9.5, "centre_eV": -3.34, "lower_mark_eV": -5.1, "upper_mark_eV": -1.5}, "Zn 3d": {"electrons_per_atom": 10.0, "centre_eV": -7.05, "lower_mark_eV": -7.2, "upper_mark_eV": -6.3}}, "states_at_the_fermi_level_per_eV_per_atom": 0.26, "mean_states_per_eV_per_atom_in_ranges_from_the_fermi_level": {"−1.5 to 0 eV": 0.85, "−0.3 to 0 eV": 0.28, "0 to 0.3 eV": 0.25, "0 to 1.5 eV": 0.38}, "shares_at_the_fermi_level_percent": {"Rh 4d": 31, "Mn 3d": 20, "Pd 4d": 10, "Zn 3d": 1, "the rest": 37}, "states_at_the_fermi_level_per_eV_per_atom_of_its_element": {"Mn 3d": 0.21, "Rh 4d": 0.33, "Pd 4d": 0.11, "Zn 3d": 0.008}}, "structure": {"cell": {"a": 6.067}, "sites": [["Mn", "4a", 0, 0, 0], ["Rh", "4c", 0.25, 0.25, 0.25], ["Pd", "4d", 0.75, 0.75, 0.75], ["Zn", "4b", 0.5, 0.5, 0.5]], "relaxed_in": "r²SCAN", "starting_structure": "a calculated one from the Alexandria database"}, "ground_state": {"method": "r²SCAN", "program": "our DFT code", "energy_above_hull_meV_per_atom": 12, "magnetic_order": "antiferromagnetic"}, "notes_on_the_results": {"notes": ["Within 1.5 eV of the Fermi level the density of states, per eV and atom and averaged over about 0.1 eV, is highest (1.77) at the lower end of that range. Within 1.5 eV of the Fermi level it is lowest (0.21) at +0.45 eV.", "The remaining notes are on the crystal's structure and ground state.", "In its magnetic order, a distortion strains the crystal by up to 0.3%, which is averaged out in the structure that is given."]}, "run_times": {"this_property": ["Our DFT code, r²SCAN single point with density of states (8 atoms, 10×10×10 k-mesh, 18×18×18 k-mesh for the density of states, spin-polarised): 61 s on 16 vCPUs (AMD EPYC)."]}}